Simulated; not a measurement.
{"formula": "NbV6Mo3", "space_group": "P2_1/m", "property": "Bader charges", "method": {"name": "r²SCAN, with Bader's analysis of the density", "program": "our DFT code", "known_error": "In our tests on over 100 crystals, our DFT code's and VASP's mean charges of an element differed by 0.01 e in the median, and by about 0.3 e at most, in perchlorates, where our DFT code's match a calculation with all the electrons."}, "notes": ["Sites are numbered by element in the order of the structure's list, and are given only where an element's atoms differ by 0.05 e or more.", "A Bader charge is not an oxidation state: in a salt it's usually smaller, and in an alloy it also counts how the atoms share the space.", "Our own script averages the atoms' charges, and gives any maximum of the density on a bond between two like atoms of a non-metal or metalloid to those atoms.", "Electrons between the atoms, as in an electride, count as an atom's unless the density has a maximum there.", "The remaining notes are on the crystal's structure and ground state.", "r²SCAN can give a metal moments that are too large, or that the real one lacks, and can choose the wrong order."], "structure": {"cell": {"a": 7.512, "b": 4.305, "c": 9.259, "beta": 105.52}, "sites": [["Nb", "2e", 0.0512, 0.25, 0.3965], ["V", "2e", 0.1598, 0.25, 0.7087], ["V", "2e", 0.3521, 0.25, 0.2959], ["V", "2e", 0.5519, 0.25, 0.9029], ["V", "2e", 0.7392, 0.25, 0.4974], ["V", "2e", 0.8518, 0.25, 0.7988], ["V", "2e", 0.9476, 0.25, 0.0944], ["Mo", "2e", 0.2448, 0.25, 0.003], ["Mo", "2e", 0.4545, 0.25, 0.603], ["Mo", "2e", 0.6483, 0.25, 0.1968]], "relaxed_in": "r²SCAN", "starting_structure": "a calculated one from the Alexandria database"}, "values": {"mean_charges_e": {"Nb": -0.14, "V": 0.42, "Mo": -0.8}, "charges_of_unlike_sites_e": {"V1": 0.4, "V2": 0.45, "V3": 0.59, "V4": 0.39, "V5": 0.3, "V6": 0.41, "Mo1": -0.9, "Mo2": -0.77, "Mo3": -0.72}, "mean_basin_volumes_Å3": {"Nb": 17.7, "V": 11.9, "Mo": 18.4}}, "ground_state": {"method": "r²SCAN", "program": "our DFT code", "energy_above_hull_meV_per_atom": 41, "magnetic_order": "ferromagnetic"}, "run_times": {"this_property": ["Our DFT code, r²SCAN single point with Bader charges (20 atoms, 336 k-points, spin-polarised): 4.0 min on 16 vCPUs (Intel Xeon)."]}}